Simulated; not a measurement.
{"formula": "PbCl2", "space_group": "Pnma", "property": "relaxed structure and formation energy", "method": {"name": "r²SCAN+rVV10", "program": "dft", "known_error": "On compounds with a large volume per atom in our tests, it missed measured formation enthalpies by 0.06 eV per atom and volumes by 1.7% on average. Its competing phases and elements may have used any of our builds. Put on one zero, their energies agreed within 0.13 meV per atom in nine of ten, but about one magnetic run in fifty ended in another state."}, "notes": ["A learned potential took the relaxation's first steps, and DFT finished it. No distortion of lower symmetry was looked for, except any that an order of spins or orbitals brings, so the crystal may be unstable against one.", "The values with spin–orbit coupling rest on a further run, with no atom moved. All the others leave it out. In our tests on four compounds of Pb, formation energies lay 0.12 eV per atom below measured enthalpies on average without the coupling, and 0.03 below with it.", "The hull is built from a list of measured and predicted phases of these elements, in the same method. Most of those were relaxed by a learned potential and then loosely by DFT, which in a few left the potential's cell as it was.", "Without spin–orbit coupling, which lowers free atoms of Tl, Pb, Bi and Po, the cohesive energy is too high.", "A label such as Cl1 counts that element's sites, in the structure's order.", "The formation energy is relative to fcc Pb and Cl₂ molecules.", "Without spin–orbit coupling, the gap in r²SCAN+rVV10 of a halide of Tl or Pb is typically about 10% too narrow.", "With spin–orbit coupling a gap in r²SCAN+rVV10 is usually too narrow, so it needn't be nearer the real one than the gap without."], "values": {"formation_energy_eV_per_atom": -1.464, "energy_above_hull_meV_per_atom": 0, "cohesive_energy_eV_per_atom": 3.37, "band_gap_eV": 4.25, "gap_is_direct": false, "least_direct_gap_eV": 4.38, "density_g_per_cm3": 5.97, "volume_Å3_per_atom": 25.79, "magnetic_order": "none", "formation_energy_with_spin_orbit_eV_per_atom": -1.356, "band_gap_with_spin_orbit_eV": 3.55, "least_direct_gap_with_spin_orbit_eV": 3.7, "dimensions_of_bonding": 3, "is_polar": false, "nearest_neighbours_Å": {"Pb–Cl": 2.86}, "neighbours": {"Pb": "7 Cl at 2.86 to 3.06 Å [2 more Cl at 3.63 Å]", "Cl1": "3 Pb (1 at 2.86 and 2 at 3.05 Å)", "Cl2": "4 Pb (2 at 2.89 and 2 at 3.06 Å)"}, "lowest_mixture_of_other_formulas": [{"formula": "PbCl4", "space_group": "C2/c", "share_of_atoms": 0.833, "formation_energy_eV_per_atom": -0.852, "structure_is_from": "the Materials Project"}, {"formula": "Pb", "share_of_atoms": 0.167}], "energy_above_that_mixture_meV_per_atom": -754}, "measured": ["Measured at an unlisted temperature: a = 7.608 Å, b = 4.525 Å and c = 9.030 Å (Wyckoff, Crystal Structures, volume 1, 1963; COD 9009195). The relaxed volume is 0.5% smaller. In the measured cell, the relaxed fractional coordinates put every atom within 0.03 Å of its measured place.", "The measured enthalpy of formation is −1.242 eV per atom, at 298 K, taken here to be of the form with space group Pnma (quoted on the web site sci.rmutp.ac.th).", "The measured band gap is 4.86 eV, at an unstated temperature, from optical spectra, on microcrystals embedded in NaCl, taken here to be of the form with space group Pnma (Zaldo et al., The Journal of Chemical Physics, 1985).", "The measured bulk modulus is 34 GPa, by x-ray diffraction under pressure (Leger et al., Journal of Physics and Chemistry of Solids, 1996).", "The measured hardness is 0.304 GPa (Combes et al., Journal of the Optical Society of America, 1951).", "The measured melting point is 774 K (quoted by Seko et al., arXiv:1310.1546, 2013).", "The measured standard entropy is 45.33 J/(K·mol of atoms), at 298.15 K, from a thermochemical table (quoted by the CRC Handbook of Chemistry and Physics, 2000).", "A measured enthalpy of formation is usually for about 298 K, and from the elements in their standard states. It includes zero-point motion and the heat that the compound and its elements take up from 0 K, which a calculated formation energy leaves out.", "A measured gap includes the effects of vibrations and of spin–orbit coupling, which usually narrow it, and an optical one is lower again by the exciton's binding. Where the gap is indirect, a value that isn't said to be direct or indirect may be the lowest direct gap.", "Measured: band gap 4.86 eV (orthorhombic, 5 K, from n=1 and n=2 excitons, assumed hydrogenic, exciton series).", "Measured: cohesive energy 797.8 kJ/mol (298 K).", "Measured: cohesive energy 191 kcal/mol (298 K).", "Measured: cohesive energy 797.8 kJ/mol, or 2.756 eV per atom (standard enthalpy of atomisation at 298 K).", "Measured: density 5.8 g/cm³ (cotunnite, specific gravity).", "Measured: density 5.85 g/cm³ (specific gravity).", "Measured: density 5.85 g/cm³ (cotunnite).", "Measured: formation enthalpy -359 kJ/mol (standard enthalpy quoted from a thermochemical table).", "Measured: formation enthalpy -85.6 kcal/mol (298 K).", "Measured: formation enthalpy -359.1 kJ/mol (C23, 298 K).", "Measured: volume 25.91 Å³/atom (diffraction)."], "structure": {"cell": {"a": 7.564, "b": 4.52, "c": 9.05}, "sites": [["Pb", "4c", 0.2382, 0.25, 0.0966], ["Cl", "4c", 0.0207, 0.25, 0.8382], ["Cl", "4c", 0.1422, 0.25, 0.4247]], "relaxed_in": "r²SCAN+rVV10", "before_relaxation": {"source": "a measured one from the Crystallography Open Database", "space_group": "Pnma", "cell": {"a": 7.608, "b": 4.525, "c": 9.03}, "sites": [["Pb", "4c", 0.2383, 0.25, 0.0956], ["Cl", "4c", 0.0232, 0.25, 0.837], ["Cl", "4c", 0.139, 0.25, 0.4258]]}}, "notes_on_the_results": {"notes": ["Through its 7 Cl, Pb shares edges with 6 Pb, and corners with 6 Pb.", "Another structure of this formula, one from the Materials Project in space group Pnma too but with its atoms arranged differently, lies 16 meV per atom above the crystal.", "The relaxed crystal is itself among the listed phases, one from the Materials Project, and the Materials Project or the COD lists a sample in its space group.", "No moments survive from a start with parallel spins.", "The band gap is indirect, from the zone-boundary point k = (0, 0.5, 0) to a point near k = (0.36, 0.26, 0.02). The least direct gap lies at a point near k = (0.33, 0.31, 0). Here k is in the reciprocal axes of the conventional cell."]}, "run_times": {"relaxation_and_ground_state": ["r²SCAN+rVV10 single point, 2 runs (12 atoms): 5 s (24 k-points) and 12 s (45 k-points, spin-polarised) on 4 vCPUs (AMD EPYC).", "r²SCAN+rVV10 relaxation, 2 runs (12 atoms): 4 s (120 k-points, 2 steps) and 7 s (45 k-points, 7 steps) on 16 vCPUs (AMD EPYC).", "r²SCAN+rVV10 single point with band energies, 3 runs (12 atoms, 45 k-points): from 6 s (bands at 59 k-points) to 13 s (bands at 73 k-points) on 16 vCPUs (Intel Xeon), summing to 32 s.", "r²SCAN+rVV10 single point with band energies (12 atoms, 45 k-points, bands at 10 k-points): 7 s on 4 vCPUs (Intel Xeon).", "r²SCAN+rVV10+SOC single point with band energies, 2 runs (12 atoms, 24 k-points): 7 s (with a search for the band edges over many further k-points) and 8 s (bands at 17 k-points) on 16 vCPUs (AMD EPYC).", "Together these used 17 vCPU-minutes."]}}